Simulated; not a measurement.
{"formula": "RuGe", "space_group": "P2_13", "property": "lattice thermal conductivity", "of": {"temperature_K": 300}, "method": {"name": "the phonons' Boltzmann equation with three-phonon, four-phonon and isotope scattering, and wave-like tunnelling between branches, on forces from r²SCAN", "program": "The DFT code, phono3py 4.13 and FourPhonon 1.3, with our own scripts for the force constants", "known_error": "In our test of r²SCAN near 300 K on 44 crystals that are bonded in three dimensions, it lay typically 13% above single crystals' measured values and 50% above polycrystals', and one in ten was off by a factor of 2."}, "notes": ["The conductivity is a mean over directions, for the perfect lattice as it is at 0 K, whether or not that survives to this temperature.", "The force constants were fitted to the forces in 108 randomly displaced supercells, without the long-range forces of Born charges, for which the crystal's gap in r²SCAN is too narrow.", "The strongest bonds set the cubic forces' share, which says little of a loosely held atom.", "The carriers' medians are weighted by the heat that each mode carries, and that of the free path needn't be the product of the other two. These medians follow whichever modes still carry the heat, so more scattering can raise them.", "Branches are counted from the lowest at each wavevector.", "The phonons' mesh has 1,331 wavevectors, and a listed mode's share of the heat is that of all its equivalent wavevectors together. The modes nearest Γ also stand for the longer waves that the mesh misses, so their shares, and those of the lowest frequencies, depend on the mesh.", "Tunnelling between branches is in the conductivity, and is left out of the shares of the heat and of the medians. Tunnelling isn't calculated again for any figure in grains, with one isotope or without four-phonon scattering.", "The grains' walls are taken to scatter every phonon.", "Wavevectors q are in the reciprocal axes of the conventional cell.", "The remaining notes are on the crystal's structure and ground state.", "In an intermetallic compound, boride, carbide or silicide of a transition metal, the gap in r²SCAN can be too wide as well as too narrow."], "caution": "The crystal's structure or ground state is in some doubt; see the notes after the results.", "values": {"conductivity_W_per_m_K": 9.0, "isotopically_pure_conductivity_W_per_m_K": 9.3, "conductivity_in_100_nm_grains_W_per_m_K": 5.9, "lattice_thermal_diffusivity_mm2_per_s": 3.3, "isochoric_heat_capacity_MJ_per_m3_K": 2.68, "heat_carriers": {"median_free_path_nm": 34, "median_speed_km_per_s": 2.8, "median_lifetime_ps": 11, "percent_of_heat_capacity_that_carries_half_the_heat": 1.3}, "frequency_below_which_heat_is_carried_cm-1": {"50%": 72, "90%": 183}, "percent_of_heat_by_frequency_cm-1": {"0 to 25": 9, "25 to 50": 27, "50 to 75": 19, "75 to 100": 16, "100 to 125": 6, "125 to 150": 5, "150 to 175": 5, "175 to 200": 7, "200 to 225": 4, "over 225": 2}, "percent_of_heat_by_branch": {"1": 23, "2": 26, "3": 26, "4": 3, "5": 2, "6": 1, "7 to 24": 20}, "modes_that_carry_the_most_heat": [{"branch": 3, "at": "q = (1/11, 1/11, 0)", "equivalent_wavevectors": 12, "frequency_cm-1": 49, "speed_km_per_s": 5.4, "lifetime_ps": 33, "percent_of_heat": 5.5}, {"branch": 3, "at": "q = (1/11, 0, 0)", "equivalent_wavevectors": 6, "frequency_cm-1": 31, "speed_km_per_s": 4.9, "lifetime_ps": 66, "percent_of_heat": 5.4}, {"branch": 2, "at": "q = (1/11, 1/11, 0)", "equivalent_wavevectors": 12, "frequency_cm-1": 31, "speed_km_per_s": 3.4, "lifetime_ps": 61, "percent_of_heat": 4.1}, {"branch": 1, "at": "q = (1/11, 0, 0)", "equivalent_wavevectors": 6, "frequency_cm-1": 22, "speed_km_per_s": 3.5, "lifetime_ps": 86, "percent_of_heat": 3.5}, {"branch": 2, "at": "q = (1/11, 0, 0)", "equivalent_wavevectors": 6, "frequency_cm-1": 22, "speed_km_per_s": 3.4, "lifetime_ps": 82, "percent_of_heat": 3.3}, {"branch": 3, "at": "q = (2/11, 1/11, 1/11)", "equivalent_wavevectors": 24, "frequency_cm-1": 83, "speed_km_per_s": 4.8, "lifetime_ps": 12, "percent_of_heat": 2.4}, {"branch": 3, "at": "q = (1/11, 1/11, 1/11)", "equivalent_wavevectors": 8, "frequency_cm-1": 62, "speed_km_per_s": 5.4, "lifetime_ps": 22, "percent_of_heat": 2.3}, {"branch": 1, "at": "q = (1/11, 1/11, 0)", "equivalent_wavevectors": 12, "frequency_cm-1": 20, "speed_km_per_s": 2.3, "lifetime_ps": 56, "percent_of_heat": 1.7}], "heat_capacity_weighted_anharmonic_linewidth_percent_of_frequency": 0.71, "cubic_forces_at_classical_thermal_displacements_percent_of_harmonic": 14, "four_phonon_percent_of_heat_carrying_phonons_scattering": 4, "tunnelling_percent_of_conductivity": 2}, "structure": {"cell": {"a": 4.854}, "sites": [["Ru", "4a", 0.3727, 0.3727, 0.3727], ["Ge", "4a", 0.6639, 0.6639, 0.6639]], "relaxed_in": "r²SCAN", "starting_structure": "a calculated one from the Materials Project"}, "ground_state": {"method": "r²SCAN", "program": "dft", "energy_above_hull_meV_per_atom": 7, "magnetic_order": "none"}, "notes_on_the_results": {"notes": ["The conductivity would be 5% higher without four-phonon scattering, and 1% higher in the relaxation-time approximation.", "Our own correction for the longest sound waves, which phono3py's mesh samples poorly, gives 11% of the conductivity.", "A separate calculation of its harmonic spectrum, by frozen waves, found no imaginary mode at its own wavevectors.", "The remaining notes are on the crystal's structure and ground state.", "Learned potentials relaxed some other structures of this formula and put them higher, and DFT didn't calculate them, so one may still be lower."]}, "run_times": {"this_property": ["Drawing of randomly displaced supercells: 1 s on 4 vCPUs (Intel Xeon).", "r²SCAN single point, 77 runs: from 10 s (24 atoms, 48 k-points) to 62 s (32 atoms, 50 k-points) on 16 vCPUs, summing to 34 min.", "r²SCAN single point, 29 runs: from 30 s (24 atoms, 60 k-points) to 2.8 min (32 atoms, 45 k-points) on 4 vCPUs, summing to 37 min.", "r²SCAN single point, 6 runs (40 atoms, 45 k-points): 3 s each on one H100 GPU, summing to 20 s.", "phono3py and FourPhonon, phonon Boltzmann transport with three-phonon scattering and randomly sampled four-phonon processes, after a fit of force constants to given forces (8 atoms, 1,331 three-phonon q-points): 91 s on 16 vCPUs (AMD EPYC).", "Together these used 12 vCPU-hours and 20 s of an H100."]}}